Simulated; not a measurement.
{"fragment": "MoBr2", "formula": "MoBr2", "face": "Mo(111)", "about": "Part of a network of reactions for the thermal atomic layer deposition of Mo on itself. The slab was cut from the crystal at rev-vdW-DF2's lattice (a = 3.149 Å), and is 9.7 Å thick, with its lowest 50% of atoms held. In rev-vdW-DF2 its surface energy is 8% above that of the lowest face that was tried, (110). In rev-vdW-DF2's tests of this slab with Cl, CO and an adatom, a finer k-mesh than the energies' moved an energy of adsorption by up to 0.03 eV (1.5%), a wider cell (where the site was the same) by 0.010 eV (0.6%), and more held layers by 0.06 eV (3.7%), where the percentages are of those energies' mean size.", "method": "Plane-wave PAW DFT. rev-vdW-DF2 made the structures and vibrations, from starts that learned potentials proposed, and r²SCAN+rVV10, optB88-vdW and RPBE are single points on those structures. optB88-vdW is close kin to rev-vdW-DF2, so their agreement shows little, and RPBE has no dispersion, so it binds large fragments too weakly. A star marks what is adsorbed. Each fragment is alone in its cell on a clean face, where a film that grows is crowded and rough. Energies are electronic, with no zero-point energy unless they say so. The slab is Mo84, with its lowest 42 atoms held, in a cell of 1.20 nm² by 25 Å, with a dipole correction. Its k-mesh is 2×2 shifted for structures and 3×3 shifted for energies, which are extrapolated from a Gaussian smearing of 0.2 eV. Each energy had a search for lower electronic states. rev-vdW-DF2's also tested for a magnet, and the other methods have spin only where it found one. Free molecules and solids were relaxed in rev-vdW-DF2 too, in cells and meshes of their own, and each method has one cutoff for them and the slab. Atoms count as bonded within 1.22 times the sum of their covalent radii plus 0.1 Å, and hollows of different stacking aren't told apart. Wavenumbers are with the slab held still, so by the reduced mass the stretch of a bond to one of its atoms is too low, by up to about half where that atom is much the lighter.", "search": "The learned potential PET-MAD relaxed 112 starts, which were made by docking it at random sites. It then tried 64 changes to the lowest. Another learned potential relaxed 144 more starts. DFT relaxed 5 of the proposed structures.", "known_errors": ["Against 9 binding energies of H, O and small molecules on Ru, Rh and Ir, derived from measurements, the mean absolute error was 0.33 eV (29% of the mean size) in rev-vdW-DF2, 0.49 (43%) in r²SCAN+rVV10, 0.33 (29%) in optB88-vdW and 0.29 (25%) in RPBE. In rev-vdW-DF2, all of them were too strong. RPBE's error is mostly that of NH₃ and two alkanes, which it binds too weakly or not at all. In rev-vdW-DF2, 7 differences between them of over 0.2 eV (0.61 on average) were 25% off, and 100% had the right sign. So rev-vdW-DF2 missed our pass mark (0.2 eV and 25%, with differences under 50% off and 85% right in sign). Trends between faces are barely tested. No measured case had a halogen, a precursor or a large ligand, or was on Mo or a compound.", "In all 26 whole reactions that were checked against tabulated enthalpies (of metal halides, carbonyls and RuO₄), all four methods put the way from the gaseous precursor to the film too far uphill, by a mean 1.6 to 1.9 eV a molecule (47% to 57% of the mean size). Their spread doesn't show this error, and how it's shared among the steps is unknown.", "A random 75 early fragments were searched again, about three times as hard and from another seed. In rev-vdW-DF2 that found a state over 0.1 eV lower (3% of a mean formation energy) in 6 of them, by at most 0.8 eV. The larger ones among them had had about 50 to 65 starts on PET-MAD, where later ones have 112."], "first_starts_that_became_something_else_on_PET-MAD": {"MoBr* + Br*": 32, "Mo* + 2 Br*": 1}, "formation_energy_eV": {"reaction": "Mo(solid) + 2 HBr(g) → MoBr2* + H2(g)", "rev-vdW-DF2": -4.45, "r²SCAN+rVV10": -4.83, "optB88-vdW": -4.57, "RPBE": -3.77, "range": "1.06 eV, 24% of their mean size (0.38 eV without RPBE)", "signs": "agree"}, "in_rev-vdW-DF2": {"bonded": "Mo to 7 Mo; Br to 1 Mo (×2)", "bonds_to_the_slab_Å": {"Mo1–Mo(s)": [2.5, 2.66, 2.7, 2.7, 3.04, 3.07, 3.08], "Br2–Mo(s)": [2.59], "Br3–Mo(s)": [2.59]}, "own_bonds_Å": {"Mo1–Br2": 2.65, "Mo1–Br3": 2.65}, "bader_charge_e": -0.71, "bader_charges_e": {"Mo1": 0.31, "Br2": -0.51, "Br3": -0.51}, "work_function_eV": {"clean": 4.27, "with_it": 4.64}, "d_band_centre_of_the_bonded_atoms_when_clean_eV": -0.17, "largest_move_of_a_slab_atom_Å": 0.14, "wavenumbers_cm-1": "32 38 72 94 129 138 159 203 224", "poses_and_their_eV_above_it_on_the_structures_mesh": [["Mo to 7 Mo; Br to 1 Mo (×2)", 0.0], ["Mo to 7 Mo; Br to 2 Mo; Br to 1 Mo", 0.02], ["Mo to 7 Mo; Br to 2 Mo (×2)", 0.12]], "structure_Å": "Mo1 0.00 0.00 0.95; Br2 1.91 -0.70 2.64; Br3 -0.97 1.79 2.64; Mo(s) 0.01 0.01 -1.55; Mo(s) -2.55 0.50 -0.70; Mo(s) 0.85 -2.45 -0.69; Mo(s) 1.68 1.93 -0.69; Mo(s) -0.87 2.42 0.14; Mo(s) 2.52 -0.51 0.14; Mo(s) -1.65 -1.89 0.07"}, "run_times": ["a search for a fragment's poses with the learned potential PET-MAD (87 atoms): 741 s on 16 vCPUs (Intel Xeon).", "relaxations with a learned potential, and not DFT (87 atoms): 17 s on one shared H100.", "rev-vdW-DF2 relaxation of a slab, 6 runs (84 to 87 atoms): 71 to 515 s each on 16 vCPUs (AMD EPYC, Intel Xeon).", "rev-vdW-DF2 single point on a slab, with a search for lower electronic states, 4 runs (84 to 87 atoms): 55 to 929 s each on 16 vCPUs (AMD EPYC, Intel Xeon).", "r²SCAN+rVV10 single point on a slab, with a search for lower electronic states, 2 runs (84 to 87 atoms): 183 to 196 s each on 16 vCPUs (AMD EPYC).", "optB88-vdW single point on a slab, with a search for lower electronic states, 2 runs (84 to 87 atoms): 81 to 100 s each on 16 vCPUs (AMD EPYC, Intel Xeon).", "RPBE single point on a slab, with a search for lower electronic states, 2 runs (84 to 87 atoms): 120 to 168 s each on 16 vCPUs (Intel Xeon).", "rev-vdW-DF2 force constants of an adsorbate by finite differences in the DFT code (87 atoms): 322 s on 16 vCPUs (AMD EPYC)."]}